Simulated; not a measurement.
{"formula": "Mn2Sc2O7", "space_group": "Fd-3m", "property": "electric field gradients and quadrupole couplings", "method": {"name": "r²SCAN+U (U = 1.7 eV on Mn)", "program": "dft", "known_error": "In our tests on 74 crystals, none a known magnet or with a U, 83 quadrupole couplings lay typically 10% from the measured ones, but small ones can be far off, and in four salts with nearly degenerate d orbitals Fe's Mössbauer splittings were mostly 1.6 to 3 times too large."}, "notes": ["The gradients are for atoms at rest. Vzz is the tensor's principal value of largest size. A coupling is the size of eQVzz/h, for the isotope's tabulated quadrupole moment Q (Stone, IAEA, INDC(NDS)-0833, 2021). A site's number counts its element's sites in the structure's order.", "The gradients are those of the magnetic state, whose order, uneven filling of the orbitals or slight distortion can give a site a gradient or an asymmetry that the structure's symmetry forbids. Where it makes a site's atoms differ, the largest is given. An NQR line leaves out the hyperfine field of that order, which would split it.", "The remaining notes are on the crystal's structure and ground state.", "In our tests on oxides, the gap in r²SCAN with a U missed measured ones by 0.5 eV on average, and was about as often too wide as too narrow.", "r²SCAN+U can choose the wrong magnetic order, or give one to a crystal that really has none."], "caution": "Some of these results are doubtful; see the notes after them.", "values": {"sites": {"Mn": {"Vzz_1e21_V_per_m2": 3.64, "asymmetry": 0.0, "isotope": "55Mn", "quadrupole_coupling_size_MHz": 29.0, "highest_NQR_line_MHz": 8.71}, "Sc": {"Vzz_1e21_V_per_m2": -4.89, "asymmetry": 0.0, "Vzz_axis": "along ⟨111⟩ (towards a neighbouring O)", "isotope": "45Sc", "quadrupole_coupling_size_MHz": 26.0, "highest_NQR_line_MHz": 5.58}, "O1": {"Vzz_1e21_V_per_m2": 0.0}, "O2": {"Vzz_1e21_V_per_m2": -6.17, "asymmetry": 0.87, "isotope": "17O", "quadrupole_coupling_size_MHz": 3.82, "highest_NQR_line_MHz": 1.03}}}, "structure": {"origin_choice": 2, "cell": {"a": 9.59}, "sites": [["Mn", "16c", 0, 0, 0], ["Sc", "16d", 0.5, 0.5, 0.5], ["O", "8b", 0.375, 0.375, 0.375], ["O", "48f", 0.3351, 0.125, 0.125]], "relaxed_in": "r²SCAN+U (U = 1.7 eV on Mn)", "starting_structure": "a calculated one from the Materials Project"}, "ground_state": {"method": "r²SCAN+U", "program": "dft", "energy_above_hull_meV_per_atom": 0, "magnetic_order": "ferromagnetic"}, "notes_on_the_results": {"notes": ["Where the asymmetry is near 1, Vzz's sign and axis say little."]}, "run_times": {"this_property": ["r²SCAN+U single point with electric field gradients (22 atoms, 6×6×6 k-mesh, spin-polarised): 48 s on 4 vCPUs (Intel Xeon)."]}}